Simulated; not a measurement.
{"formula": "Fe2CoRh", "space_group": "P4/mmm", "property": "Bader charges", "method": {"name": "r²SCAN, with Bader's analysis of the density", "program": "our DFT code", "known_error": "In our tests on over 100 crystals, our DFT code's and VASP's mean charges of an element differed by 0.01 e in the median, and by about 0.3 e at most, in perchlorates, where our DFT code's match a calculation with all the electrons."}, "notes": ["A Bader charge is not an oxidation state: in a salt it's usually smaller, and in an alloy it also counts how the atoms share the space.", "Our own script averages the atoms' charges, and gives any maximum of the density on a bond between two like atoms of a non-metal or metalloid to those atoms.", "Electrons between the atoms, as in an electride, count as an atom's unless the density has a maximum there.", "The remaining notes are on the crystal's structure and ground state.", "r²SCAN puts the magnetic metals Cr, Fe and Co too low in energy beside many of their compounds, so one that has been made can seem unstable, most of all where that element is among its competing phases.", "r²SCAN can give a metal moments that are too large, or that the real one lacks, and can choose the wrong order."], "caution": "The crystal's structure or ground state is in some doubt; see the notes after the results.", "values": {"mean_charges_e": {"Fe": 0.48, "Co": -0.13, "Rh": -0.83}, "mean_basin_volumes_Å3": {"Fe": 10.7, "Co": 12.3, "Rh": 16.4}}, "structure": {"cell": {"a": 4.134, "c": 2.937}, "sites": [["Fe", "2e", 0, 0.5, 0.5], ["Co", "1a", 0, 0, 0], ["Rh", "1c", 0.5, 0.5, 0]], "relaxed_in": "r²SCAN", "starting_structure": "a calculated one from the Alexandria database"}, "ground_state": {"method": "r²SCAN", "program": "our DFT code", "energy_above_hull_meV_per_atom": 36, "magnetic_order": "ferromagnetic"}, "notes_on_the_results": {"notes": ["The remaining notes are on the crystal's structure and ground state.", "The ground state leaves out spin–orbit coupling, which is strong on Rh, and can change or remove the moments, and with them the order and any gap."]}, "run_times": {"this_property": ["Our DFT code, r²SCAN single point with Bader charges (4 atoms, 4,096 k-points, spin-polarised): 3.4 min on 4 vCPUs (Intel Xeon)."]}}